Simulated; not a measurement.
{"formula": "Sc4PdAu2Zn", "space_group": "R-3m", "property": "plasma frequency and Fermi velocity", "method": {"name": "r²SCAN", "program": "The DFT code and BoltzTraP2 26.3.1", "known_error": "In our tests on 28 metals, its plasma frequencies missed the measured ones by 13% in the median and were mostly too high, most of all in the magnets Fe and FeSn, at 1.7 and 2.6 times the measured."}, "notes": ["BoltzTraP2 interpolated the bands from 1030 irreducible k-points. The sums over the Fermi surface are at 300 K, without spin–orbit coupling. The plasma frequency is Drude's, unscreened. All electrons are taken to have one mean free path λ, which isn't calculated. Correlations that make electrons heavier are left out."], "values": {"plasma_frequency_eV": 4.29, "rms_fermi_velocity_1e5_m_per_s": 4.7, "resistivity_times_mean_free_path_1e-16_ohm_m2": 13.0, "lowest_plasma_frequency_eV": 3.83, "highest_plasma_frequency_eV": 4.51, "resistivity_times_mean_free_path_along_best_axis_1e-16_ohm_m2": 12.0, "resistivity_times_mean_free_path_along_worst_axis_1e-16_ohm_m2": 15.6}, "structure": {"cell": {"a": 4.736, "c": 23.226}, "sites": [["Sc", "6c", 0, 0, 0.1223], ["Sc", "6c", 0, 0, 0.3731], ["Pd", "3a", 0, 0, 0], ["Au", "6c", 0, 0, 0.2443], ["Zn", "3b", 0, 0, 0.5]], "relaxed_in": "r²SCAN", "starting_structure": "a calculated one from the Alexandria database"}, "ground_state": {"method": "r²SCAN", "program": "dft", "energy_above_hull_meV_per_atom": 6, "magnetic_order": "none"}, "notes_on_the_results": {"notes": ["The plasma frequency is 4.51 eV in the ab plane and 3.83 along c, with a root mean square of 4.29. On their own k-mesh, these sums have 0.60 states per eV and atom at the Fermi level.", "The resistivity times λ is 12.0 × 10⁻¹⁶ Ω m² in the ab plane and 15.6 along c, with a harmonic mean of 13.0."]}, "run_times": {"this_property": ["r²SCAN single point with band energies, 2 runs (8 atoms, 338 k-points): 16 s (bands at 58 k-points) and 21 s (bands at 144 k-points) on 4 vCPUs (AMD EPYC).", "r²SCAN single point with band energies, 5 runs (8 atoms, 338 k-points): from 11 s (bands at 320 k-points) to 39 s (bands at 1,030 k-points) on 16 vCPUs, summing to 90 s.", "BoltzTraP2, band interpolation and Boltzmann transport, 4 runs (8 atoms, 6 bands): from 5 s (58 irreducible k-points) to 13 s (1,030 irreducible k-points) on 4 vCPUs (AMD EPYC), summing to 35 s.", "Together these used 29 vCPU-minutes."]}}